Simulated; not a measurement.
{"formula": "Ca4CuZn3", "space_group": "Pmm2", "property": "plasma frequency and Fermi velocity", "method": {"name": "r²SCAN", "program": "The DFT code and BoltzTraP2 26.3.1", "known_error": "In our tests on 28 metals, its plasma frequencies missed the measured ones by 13% in the median and were mostly too high, most of all in the magnets Fe and FeSn, at 1.7 and 2.6 times the measured."}, "notes": ["BoltzTraP2 interpolated the bands from 1200 irreducible k-points. The sums over the Fermi surface are at 300 K, without spin–orbit coupling. The plasma frequency is Drude's, unscreened. All electrons are taken to have one mean free path λ, which isn't calculated. Correlations that make electrons heavier are left out."], "structure": {"cell": {"a": 4.266, "b": 4.328, "c": 11.078}, "sites": [["Ca", "1a", 0, 0, 0], ["Ca", "1b", 0, 0.5, 0.2955], ["Ca", "1c", 0.5, 0, 0.5097], ["Ca", "1d", 0.5, 0.5, 0.7925], ["Cu", "1a", 0, 0, 0.7059], ["Zn", "1b", 0, 0.5, 0.5937], ["Zn", "1c", 0.5, 0, 0.2112], ["Zn", "1d", 0.5, 0.5, 0.0861]], "relaxed_in": "r²SCAN", "starting_structure": "a calculated one from the Alexandria database"}, "values": {"plasma_frequency_eV": 4.62, "rms_fermi_velocity_1e5_m_per_s": 5.62, "resistivity_times_mean_free_path_1e-16_ohm_m2": 13.9, "lowest_plasma_frequency_eV": 3.4, "highest_plasma_frequency_eV": 5.63, "resistivity_times_mean_free_path_along_best_axis_1e-16_ohm_m2": 9.71, "resistivity_times_mean_free_path_along_worst_axis_1e-16_ohm_m2": 23.8}, "ground_state": {"method": "r²SCAN", "program": "dft", "energy_above_hull_meV_per_atom": 2, "magnetic_order": "none"}, "notes_on_the_results": {"notes": ["The plasma frequency is 5.63 eV along b, 4.56 along a and 3.40 along c, with a root mean square of 4.62. On their own k-mesh, these sums have 0.66 states per eV and atom at the Fermi level.", "The resistivity times λ is 9.71 × 10⁻¹⁶ Ω m² along b, 14.2 along a and 23.8 along c, with a harmonic mean of 13.9."]}, "run_times": {"this_property": ["r²SCAN single point with band energies (8 atoms, 240 k-points, bands at 82 k-points): 54 s on 4 vCPUs (AMD EPYC).", "r²SCAN single point with band energies, 6 runs (8 atoms, 240 k-points): from 17 s (bands at 180 k-points) to 48 s (bands at 1,200 k-points) on 16 vCPUs (AMD EPYC), summing to 2.5 min.", "BoltzTraP2, band interpolation and Boltzmann transport, 4 runs (8 atoms, 8 bands): from 5 s (82 irreducible k-points) to 12 s (1,200 irreducible k-points) on 4 vCPUs (Intel Xeon), summing to 30 s.", "Together these used 46 vCPU-minutes."]}}